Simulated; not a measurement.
{"subject": "A step of wet etching: the Si–O bond of Si(OSi(OH)₃)(OH)₂–OSi(OH)₃, attacked in water by OH⁻, with 3 further water molecules", "context": "The cluster is a free molecule that stands for one site of SiO₂, with no lattice to hold it. The etchant is met in TMAH, KOH and ammonia baths. Clusters and etchants are crossed systematically, so this needn't be a workable etch, and one step's rate isn't a film's etch rate.", "cluster_smiles": "O[Si](O)(O)O[Si:1](O)(O)[O:2][Si](O)(O)O", "etchant_smiles": "[OH-:3]", "numbered_atoms": "1 is the centre, 2 leaves it, and 3 or an atom like it attacks. Protons on N, O, S and halogens are free to move, so the names are of the starting forms.", "total_charge": -1, "method": {"search": "A learned potential (OrbMol-v2), with a correction for the solvent that we fitted to DFT, searched at random for the complexes, intermediates and saddles, with protons passing directly or by way of the other molecules. It kept only paths on which the named etchant breaks the named bond, though a water may bind the centre too, and which leave the cluster's other bonds whole. So an attack by another of the molecules, on another bond or on a capping group may be faster. Most of that search ran on a quicker network that we taught to copy the potential, which then refined the lowest. All structures are closed shells, so no path by way of radicals, or of the solid's own electrons and holes, was searched.", "structures_and_vibrations": "B3LYP-D4 in PySCF, in a C-PCM continuum of water with SMD's radii (but at least 2 Å for metals), then converged the lowest candidates, followed each saddle downhill to both its ends by relaxations in short steps, and gave the vibrations, by differences of its forces. Its basis is def2-SVP on H to F, and def2-TZVP on heavier atoms without the main groups' f functions, with diffuse functions on N, chalcogens and halogens. Every structure, vibration and energy here is from DFT or beyond. ", "energies": "Final energies are single points by PySCF, in the def2-TZVPD basis with density fitting, in SMD's continuum of water at 25 °C, with SMD18's radii for Br and I and at least 2 Å for each metal. Elements past Kr have def2's scalar-relativistic core potentials, and there is no other relativity, no spin–orbit coupling and no counterpoise correction. The second continuum is C-PCM, with 1.2 times the van der Waals radii (1.32 Å for H, and at least 2.4 Å for metals) and no surface tensions. The values in a vacuum are on the same structures. There most ions with two or more negative charges don't bind their last electrons, which only the basis holds in. CCSD(T) is a composite estimate of its basis limit in a vacuum, with ωB97M-V's solvation energy added: Hartree–Fock in quadruple zeta, MP2's correlation extrapolated from triple and quadruple zeta (both by PySCF), and Psi4's DLPNO-CCSD(T) less its local MP2 in triple zeta, with its normal cut-offs, but for a tight one on pairs and looser ones on triples. The bases are jun-cc-pV(n+d)Z for H, B to F and Al to Cl, cc-pwCVnZ for the d block, and aug-cc-pwCVnZ less its highest diffuse shell for the heavier p block, with core potentials from Cu on. The d block's outer cores and the heavier p block's d shells are correlated, and other cores are frozen. On 14 small reactions of ours, the local approximation was 0.014 eV (0.6% of their mean size) from canonical CCSD(T) on average, and at most 0.04 eV (3%), and bound every complex a little too weakly. ωB97M-V was repeated in def2-QZVPPD, as a check of the basis. Psi4 repeated ωB97M-V as a second code, with PCMSolver's IEF-PCM on the same spheres, in the median of five tilings. It began from PySCF's orbitals in a small basis, and took from PySCF SMD's surface tensions and any core potentials' integrals.", "charges_and_bond_orders": "Charges, Wiberg's bond orders (both in intrinsic atomic orbitals) and frontier levels are ωB97M-V's in SMD. Atoms are numbered by their lines in that point's own structure, and angles are in degrees.", "free_energies": "A free energy adds to each method's energy the zero-point and thermal terms of a rigid rotor and harmonic oscillator, with Grimme's free-rotor entropy for soft modes, at 1 mol/L. Each state is the lowest arrangement that was found for it, with no symmetry number or entropy of conformers, so values are for one bond. Changes of conformer and of hydrogen bonds, the moves of protons away from an intermediate's centre or within the reactants' and products' complexes, and a metal's uptake of water are all taken to be fast.", "barriers_and_rates": "The barrier is the largest rise in free energy along the path, from the separate reactants, their complex, or any intermediate that is reached before that rise's top. B3LYP-D4, with estimated thermal terms, judges which minima off the path are so reached. But where such a minimum seemed deep enough to raise the barrier, and its way in lay within about 30 kJ/mol of that top, ωB97M-V at 25 °C settles it for all methods. Every method's barrier is along the path that is lowest by ωB97M-V, which needn't be its own lowest. Rates are Eyring's, with no tunnelling or recrossing. The continuum is that of pure water at 25 °C at every temperature, which is a rough stand-in for a hot or concentrated bath, and its own entropy is counted in the energy. Bringing molecules together costs a gas's entropy here, so a barrier from the separate reactants probably grows too fast with temperature, by roughly 15 kJ/mol in 100 K, and these rates give no reliable activation energy."}, "known_errors": "These calculations missed their check against measurements, in every method. On 31 measured rates of molecules in water, ωB97M-V's barriers are 13 kJ/mol (17%) off on average, which is over a hundredfold in rate. It orders 49 of 53 clearly different pairs of molecules' rates rightly, but its differences are about as far off as the measured ones are large. Against 19 etch rates of Si, Ge and their compounds, each taken as one site's barrier, it's 27 kJ/mol (30%) off, and orders only 16 of 21 clear pairs rightly, so it doesn't predict selectivities. Its 22 activation energies are 30 kJ/mol (51%) too low on average. No molecule tested an oxidation, fluoride's attack on Si, or any bond of Si or Ge but Si–O, and nothing tested HfO₂, ZrO₂, a low-k film or any III–V compound but AlN. For Si–O bonds, ωB97M-V's barriers are 13 kJ/mol (19%) too high on average for four methylsiloxanes with H₃O⁺ and OH⁻, but 30 (30%) too low against six etch rates of silica. Water's own path also runs in such a bath, so a barrier above water's doesn't mean that this etchant slows the step. In our own tests, three new searches in place of the one, with an earlier and less thorough way of following them up, moved 102 barriers by 4 kJ/mol (6%) on average, 13 of them by over 10, and by at most 26. Converging and vibrating the structures again in a triple-zeta basis on every atom moved 21 smaller cases' barriers by 1.2 kJ/mol (1.4%) on average, and by at most 4. The forces leave out the grid's response. Adding it, on a finer grid, moved 34 structures' free energies by 0.3 kJ/mol on average (0.4% of a typical barrier), and by at most 3.", "separate_reactants": {"about": "The zero of every level is the cluster alone at 1 mol/L, and the etchant together with its waters at 1 mol/L, each in the continuum.", "cluster": {"centre": "Si6", "centre's_charge": 1.98, "centre's_neighbours": [{"atoms": "Si6–O9", "group": "O(Si), which leaves", "length_ang": 1.627, "bond_order": 0.71, "charge": -1.02, "hydrogen_bonds_accepted": 0}, {"atoms": "Si6–O5", "group": "O(Si)", "length_ang": 1.629, "bond_order": 0.7, "charge": -1.02, "hydrogen_bonds_accepted": 0, "angle_from_the_leaving_atom": 108}, {"atoms": "Si6–O7", "group": "OH", "length_ang": 1.628, "bond_order": 0.77, "charge": -0.91, "hydrogen_bonds_accepted": 0, "angle_from_the_leaving_atom": 112}, {"atoms": "Si6–O8", "group": "OH", "length_ang": 1.626, "bond_order": 0.77, "charge": -0.91, "hydrogen_bonds_accepted": 0, "angle_from_the_leaving_atom": 106}], "highest_filled_eV": -11.515, "lowest_empty_eV": 0.442}, "etchant_with_its_waters": {"molecules": "OH⁻ + 3 H₂O", "highest_filled_eV": -9.85}}, "mechanism": "associative: the centre takes a new group, and the bond breaks afterwards", "lowest_path_found": [{"point": "the reactants' complex", "molecules": "Si₃H₇O₁₀⁻ + 4 H₂O", "free_energy_at_25_C_kJ_per_mol": {"ωB97M-V": -41.6, "PBE0-D3(BJ)": -48.0, "r²SCAN-D4": -51.5, "LC-ωPBE-D3(BJ)": -37.8, "ωB97M-V in C-PCM": -48.2}, "energy_without_thermal_terms_by_ωB97M-V_kJ_per_mol": -128.5, "centre": "Si6", "centre's_charge": 1.94, "centre's_neighbours": [{"atoms": "Si6–O9", "group": "O(Si), which leaves", "length_ang": 1.623, "bond_order": 0.73, "charge": -1.03, "hydrogen_bonds_accepted": 0}, {"atoms": "Si6–O5", "group": "O(Si)", "length_ang": 1.636, "bond_order": 0.69, "charge": -1.03, "hydrogen_bonds_accepted": 0, "angle_from_the_leaving_atom": 109}, {"atoms": "Si6–O7", "group": "OH", "length_ang": 1.628, "bond_order": 0.77, "charge": -0.94, "hydrogen_bonds_accepted": 0, "angle_from_the_leaving_atom": 112}, {"atoms": "Si6–O8", "group": "OH", "length_ang": 1.628, "bond_order": 0.78, "charge": -0.94, "hydrogen_bonds_accepted": 0, "angle_from_the_leaving_atom": 110}]}, {"point": "saddle 1", "what": "Between the two ends of its descents, Si6–O16 forms and H24 moves from O16 to O12.", "unstable_mode_per_cm": "625i", "that_mode_mostly_changes": ["O12–H24", "O16–H24"], "free_energy_at_25_C_kJ_per_mol": {"ωB97M-V": 7.8, "PBE0-D3(BJ)": 4.5, "r²SCAN-D4": -4.2, "LC-ωPBE-D3(BJ)": 9.8, "ωB97M-V in C-PCM": 1.2}, "energy_without_thermal_terms_by_ωB97M-V_kJ_per_mol": -80.3, "centre": "Si6", "centre's_charge": 1.88, "centre's_neighbours": [{"atoms": "Si6–O9", "group": "O(Si), which leaves", "length_ang": 1.662, "bond_order": 0.68, "charge": -1.03, "hydrogen_bonds_accepted": 0}, {"atoms": "Si6–O5", "group": "O(Si)", "length_ang": 1.655, "bond_order": 0.66, "charge": -1.03, "hydrogen_bonds_accepted": 0, "angle_from_the_leaving_atom": 115}, {"atoms": "Si6–O7", "group": "OH", "length_ang": 1.751, "bond_order": 0.56, "charge": -0.86, "hydrogen_bonds_accepted": 2, "angle_from_the_leaving_atom": 96}, {"atoms": "Si6–O8", "group": "OH", "length_ang": 1.666, "bond_order": 0.74, "charge": -0.91, "hydrogen_bonds_accepted": 0, "angle_from_the_leaving_atom": 121}, {"atoms": "Si6–O16", "group": "OH₂", "length_ang": 1.974, "bond_order": 0.38, "charge": -0.79, "hydrogen_bonds_accepted": 0, "angle_from_the_leaving_atom": 88}], "other_changing_bonds": [{"atoms": "O12–H24", "length_ang": 1.257, "bond_order": 0.37}, {"atoms": "O16–H24", "length_ang": 1.169, "bond_order": 0.46}]}, {"point": "intermediate 1", "what": "an adduct", "molecules": "Si₃H₉O₁₁⁻ + 3 H₂O", "free_energy_at_25_C_kJ_per_mol": {"ωB97M-V": -10.3, "PBE0-D3(BJ)": -5.1, "r²SCAN-D4": -12.2, "LC-ωPBE-D3(BJ)": -1.7, "ωB97M-V in C-PCM": -16.1}, "energy_without_thermal_terms_by_ωB97M-V_kJ_per_mol": -109.6, "centre": "Si6", "centre's_charge": 1.86, "centre's_neighbours": [{"atoms": "Si6–O9", "group": "O(Si), which leaves", "length_ang": 1.693, "bond_order": 0.61, "charge": -1.02, "hydrogen_bonds_accepted": 0}, {"atoms": "Si6–O5", "group": "O(Si)", "length_ang": 1.758, "bond_order": 0.54, "charge": -1.04, "hydrogen_bonds_accepted": 0, "angle_from_the_leaving_atom": 92}, {"atoms": "Si6–O7", "group": "OH", "length_ang": 1.687, "bond_order": 0.7, "charge": -0.92, "hydrogen_bonds_accepted": 0, "angle_from_the_leaving_atom": 118}, {"atoms": "Si6–O8", "group": "OH", "length_ang": 1.702, "bond_order": 0.65, "charge": -0.89, "hydrogen_bonds_accepted": 1, "angle_from_the_leaving_atom": 115}, {"atoms": "Si6–O16", "group": "OH", "length_ang": 1.796, "bond_order": 0.54, "charge": -0.92, "hydrogen_bonds_accepted": 1, "angle_from_the_leaving_atom": 93}]}, {"point": "saddle 2", "what": "Between the two ends of its descents, Si6–O9 breaks.", "unstable_mode_per_cm": "181i", "that_mode_mostly_changes": ["Si6–O9"], "free_energy_at_25_C_kJ_per_mol": {"ωB97M-V": 9.3, "PBE0-D3(BJ)": 14.3, "r²SCAN-D4": 6.4, "LC-ωPBE-D3(BJ)": 19.2, "ωB97M-V in C-PCM": -1.1}, "energy_without_thermal_terms_by_ωB97M-V_kJ_per_mol": -87.1, "centre": "Si6", "centre's_charge": 1.89, "centre's_neighbours": [{"atoms": "Si6–O9", "group": "O(Si), which leaves", "length_ang": 2.271, "bond_order": 0.24, "charge": -1.05, "hydrogen_bonds_accepted": 1}, {"atoms": "Si6–O5", "group": "O(Si)", "length_ang": 1.636, "bond_order": 0.68, "charge": -1.02, "hydrogen_bonds_accepted": 0, "angle_from_the_leaving_atom": 83}, {"atoms": "Si6–O7", "group": "OH", "length_ang": 1.654, "bond_order": 0.72, "charge": -0.9, "hydrogen_bonds_accepted": 1, "angle_from_the_leaving_atom": 87}, {"atoms": "Si6–O8", "group": "OH", "length_ang": 1.651, "bond_order": 0.75, "charge": -0.91, "hydrogen_bonds_accepted": 0, "angle_from_the_leaving_atom": 79}, {"atoms": "Si6–O14", "group": "OH", "length_ang": 1.701, "bond_order": 0.63, "charge": -0.9, "hydrogen_bonds_accepted": 1, "angle_from_the_leaving_atom": 176}]}, {"point": "the products' complex", "molecules": "Si₂H₆O₇ + SiH₃O₄⁻ + 3 H₂O", "free_energy_at_25_C_kJ_per_mol": {"ωB97M-V": -25.9, "PBE0-D3(BJ)": -31.9, "r²SCAN-D4": -36.5, "LC-ωPBE-D3(BJ)": -20.9, "ωB97M-V in C-PCM": -32.1}, "energy_without_thermal_terms_by_ωB97M-V_kJ_per_mol": -111.1, "centre": "Si6", "centre's_charge": 1.94, "centre's_neighbours": [{"atoms": "Si6–O9", "group": "O(Si), which leaves", "length_ang": 3.455, "bond_order": 0, "charge": -1.07, "hydrogen_bonds_accepted": 2}, {"atoms": "Si6–O5", "group": "O(Si)", "length_ang": 1.628, "bond_order": 0.7, "charge": -1.03, "hydrogen_bonds_accepted": 0}, {"atoms": "Si6–O7", "group": "OH", "length_ang": 1.648, "bond_order": 0.71, "charge": -0.91, "hydrogen_bonds_accepted": 1}, {"atoms": "Si6–O8", "group": "OH", "length_ang": 1.636, "bond_order": 0.75, "charge": -0.91, "hydrogen_bonds_accepted": 0}, {"atoms": "Si6–O14", "group": "OH", "length_ang": 1.619, "bond_order": 0.8, "charge": -0.97, "hydrogen_bonds_accepted": 0}]}], "barrier": {"at_25_C_kJ_per_mol": {"ωB97M-V": 50.9, "PBE0-D3(BJ)": 62.3, "r²SCAN-D4": 57.8, "LC-ωPBE-D3(BJ)": 57.0, "ωB97M-V in C-PCM": 49.4}, "range_over_the_methods_kJ_per_mol": 12.9, "that_range_as_percent_of_ωB97M-V's_barrier": 25, "by_ωB97M-V_it_runs": "from the reactants' complex to saddle 2", "its_parts_by_ωB97M-V_kJ_per_mol": {"energy_in_a_vacuum": 17.9, "the_continuum": 23.5, "zero_point_energy": 4.8, "thermal_enthalpy": -3.7, "minus_T_times_entropy": 8.3}, "the_same_rise_by_the_structures'_B3LYP-D4_kJ_per_mol": 70.9, "the_same_rise_in_repeats_kJ_per_mol": {"ωB97M-V/def2-QZVPPD": 51.5, "ωB97M-V by Psi4": 50.8}}, "rates": [{"celsius": 25, "barrier_by_ωB97M-V_kJ_per_mol": 50.9, "log10_of_the_rate_per_second_with_1_mol_per_L_of_etchant": {"ωB97M-V": 3.9, "PBE0-D3(BJ)": 1.9, "r²SCAN-D4": 2.7, "LC-ωPBE-D3(BJ)": 2.8, "ωB97M-V in C-PCM": 4.1}, "log10_of_the_dilute_rate_constant_from_the_separate_reactants_by_ωB97M-V_L_per_mol_s": "so high that the reactants' meeting would limit it"}, {"celsius": 80, "barrier_by_ωB97M-V_kJ_per_mol": 52.0, "log10_of_the_rate_per_second_with_1_mol_per_L_of_etchant": {"ωB97M-V": 5.2, "PBE0-D3(BJ)": 3.5, "r²SCAN-D4": 4.2, "LC-ωPBE-D3(BJ)": 4.3, "ωB97M-V in C-PCM": 5.4}}], "net_reaction": {"about": "That bond's reaction with the neutral reagent, between separate molecules in the continuum with no explicit water, each at 1 mol/L but for water, which is pure. Against eight measured equilibria, ωB97M-V's net reactions are 28 kJ/mol (109%) too favourable for the four in which HF replaces a borate's OH, and 6 (47%) off on average for the rest.", "smiles": "O + O[Si](O)(O)O[Si](O)(O)O[Si](O)(O)O >> O[Si](O)(O)O + O[Si](O)(O)O[Si](O)(O)O", "free_energy_at_25_C_kJ_per_mol": {"ωB97M-V": 6.4, "PBE0-D3(BJ)": 9.4, "r²SCAN-D4": 8.0, "LC-ωPBE-D3(BJ)": 8.7, "CCSD(T)": 6.4, "ωB97M-V in C-PCM": 9.0}, "energy_without_thermal_terms_by_ωB97M-V_kJ_per_mol": 36.1}, "starts_in_the_search": 10703, "series": ["Si(OH)–OSi(OH)₃, with OH or OSi(OH)₃ on the centre, in which what changes is the number of OSi(OH)₃ groups on the centre", "Si(OSi(OH)₃)(OH)₂–OSi(OH)₃ with each etchant"], "structures_ang": {"the separate cluster": ["O 1.073 -2.016 0.467", "Si 1.214 -0.681 1.416", "O -0.103 -0.438 2.345", "O 2.513 -0.868 2.373", "O 1.410 0.538 0.356", "Si 0.749 1.548 -0.737", "O 1.774 1.749 -1.986", "O 0.421 3.015 -0.118", "O -0.682 0.932 -1.205", "Si -1.710 -0.326 -1.095", "O -0.982 -1.737 -1.448", "O -2.918 -0.219 -2.176", "O -2.220 -0.269 0.472", "H 0.995 -2.886 0.890", "H -0.952 -0.325 1.865", "H 2.686 -0.236 3.087", "H 2.214 0.976 -2.373", "H 1.152 3.593 0.148", "H -0.233 -1.998 -0.869", "H -3.505 0.552 -2.172", "H -2.897 -0.902 0.760"], "the reactants' complex": ["O -1.907 1.967 2.326", "Si -1.369 0.628 1.558", "O -2.471 -0.566 1.739", "O 0.092 0.189 2.151", "O -1.229 1.051 -0.005", "Si -0.618 0.814 -1.503", "O -0.201 2.256 -2.134", "O -1.745 0.197 -2.502", "O 0.656 -0.187 -1.408", "Si 1.644 -1.204 -0.563", "O 2.064 -2.447 -1.567", "O 3.034 -0.361 -0.264", "O 0.935 -1.770 0.744", "O -1.449 -2.744 0.498", "O 2.202 1.765 1.354", "O -2.134 -2.433 -2.120", "O 1.306 3.674 -0.407", "H -2.099 1.917 3.273", "H -2.217 -1.439 1.341", "H 0.480 -0.641 1.672", "H 0.348 2.834 -1.538", "H -1.920 -0.779 -2.406", "H 2.457 -2.222 -2.422", "H 2.900 0.436 0.298", "H 1.448 1.291 1.783", "H -0.476 -2.454 0.590", "H 2.773 2.066 2.078", "H -1.515 -3.623 0.898", "H -1.883 -2.608 -1.176", "H -1.499 -2.942 -2.646", "H 1.625 3.026 0.269", "H 0.765 4.307 0.089"], "saddle 1": ["O -0.500 1.149 2.785", "Si -0.030 1.528 1.277", "O 1.520 0.997 1.088", "O -0.146 3.152 1.136", "O -0.972 0.847 0.142", "Si -1.010 -0.181 -1.155", "O -0.103 0.930 -2.160", "O -2.256 -0.218 -2.259", "O 0.141 -1.379 -1.140", "Si 0.759 -2.381 0.015", "O 1.391 -3.728 -0.688", "O -0.438 -2.673 1.055", "O 2.086 -1.693 0.696", "O -0.351 -1.442 3.422", "O 2.444 1.401 -1.393", "O -2.136 -1.367 -0.051", "O -0.358 3.589 -1.550", "H -0.435 0.190 3.056", "H 1.951 1.196 0.209", "H -0.247 3.454 0.196", "H 1.558 1.185 -1.788", "H -2.970 -0.824 -2.012", "H 0.770 -4.407 -0.988", "H -1.411 -2.040 0.572", "H 1.963 -0.754 0.964", "H -0.350 -1.944 2.556", "H 3.019 0.659 -1.634", "H -1.234 3.905 -1.818", "H -2.684 -0.867 0.574", "H -0.142 0.733 -3.106", "H -0.325 2.642 -1.843", "H 0.496 -1.657 3.841"], "intermediate 1": ["O 0.356 -3.543 -1.817", "Si 0.236 -2.016 -1.193", "O 1.298 -1.208 -2.138", "O -1.282 -1.425 -1.468", "O 0.568 -2.062 0.376", "Si 0.786 -0.934 1.706", "O 2.346 -1.519 1.971", "O -0.654 -1.522 2.395", "O 0.590 0.395 0.677", "Si -0.086 1.859 0.754", "O 0.909 2.829 -0.144", "O -0.203 2.331 2.314", "O -1.598 1.894 0.123", "O -2.707 -0.750 0.722", "O -1.542 1.140 -2.468", "O 0.984 0.103 3.159", "O 1.244 1.499 -2.560", "H -0.077 -4.252 -1.322", "H 1.265 -0.225 -2.212", "H -1.846 -1.242 -0.667", "H -1.488 0.184 -2.234", "H -0.802 -1.156 3.280", "H 0.634 3.744 -0.307", "H 0.227 1.626 2.878", "H -1.653 1.698 -0.855", "H -2.061 -1.060 1.402", "H -0.618 1.365 -2.707", "H 1.303 2.068 -1.761", "H 1.911 0.300 3.351", "H 2.597 -2.175 1.305", "H 1.888 1.848 -3.195", "H -2.527 0.207 0.636"], "saddle 2": ["O 1.469 2.560 0.918", "Si 0.880 1.794 -0.386", "O 1.946 0.608 -0.812", "O 0.720 2.884 -1.598", "O -0.575 1.148 -0.083", "Si -1.546 -0.167 -0.009", "O -1.029 -1.556 -0.743", "O -2.647 -0.260 1.218", "O -0.198 -0.744 1.725", "Si 1.053 -1.719 1.791", "O 0.646 -3.021 0.824", "O 1.457 -2.258 3.300", "O 2.480 -1.082 1.282", "O -2.589 0.359 -1.247", "O -1.027 1.474 -3.228", "O 0.299 1.479 3.063", "O 0.704 -0.749 -2.823", "H -1.518 1.762 -4.013", "H 1.649 0.065 -1.591", "H 0.121 2.567 -2.314", "H -0.472 -2.186 -0.233", "H -2.208 -0.573 2.026", "H 1.350 -3.608 0.509", "H 0.770 -2.720 3.802", "H 2.399 -0.486 0.500", "H -0.537 1.921 3.273", "H -3.270 -0.271 -1.522", "H -1.702 1.119 -2.596", "H 0.042 0.627 2.590", "H 0.081 -1.189 -2.204", "H 0.166 -0.023 -3.205", "H 1.086 2.246 1.786"], "the products' complex": ["O 1.129 2.811 -0.061", "Si 0.607 1.643 -1.049", "O 1.588 0.325 -0.887", "O 0.661 2.249 -2.561", "O -0.923 1.185 -0.704", "Si -1.985 0.113 -0.093", "O -1.455 -1.420 -0.386", "O -3.359 0.366 -0.944", "O -0.042 0.046 2.764", "Si 0.990 -1.111 2.439", "O 2.311 -0.676 1.560", "O 0.147 -2.291 1.592", "O 1.706 -1.816 3.755", "O -2.225 0.342 1.492", "O -0.083 0.313 -4.311", "O 0.693 2.538 2.521", "O 0.395 -1.613 -2.392", "H -1.028 0.343 -4.522", "H 1.328 -0.465 -1.422", "H 0.379 1.622 -3.278", "H -0.902 -1.825 0.334", "H -4.132 -0.181 -0.743", "H 2.117 -0.293 0.672", "H 0.644 -3.079 1.322", "H 1.127 -2.031 4.500", "H 0.411 1.575 2.647", "H -1.377 0.218 2.064", "H 0.025 -0.471 -3.724", "H -0.068 3.067 2.806", "H 0.717 -2.511 -2.564", "H -0.353 -1.701 -1.752", "H 0.958 2.726 0.926"]}, "run_times": ["search by a learned potential (OrbMol-v2) plus a model of solvation (32 atoms): 1,224 s on 32 vCPUs (Intel Xeon).", "convergence of saddles, with the descents to their ends, by B3LYP-D4 in C-PCM water, in PySCF, 2 runs (32 atoms): 1,097 to 1,371 s each on 16 vCPUs (AMD EPYC, Intel Xeon).", "relaxation of the lowest candidates by B3LYP-D4 in C-PCM water, in PySCF, 3 runs (32 atoms): 559 to 754 s each on 16 vCPUs (AMD EPYC).", "vibrations by B3LYP-D4 in C-PCM water, in PySCF, 5 runs (32 atoms): 1,184 to 2,305 s each on 32 vCPUs (AMD EPYC).", "search by a learned potential (OrbMol-v2) plus a model of solvation, 3 runs (11 to 21 atoms): 152 to 370 s each on 16 vCPUs (AMD EPYC).", "relaxation of the lowest candidates by B3LYP-D4 in C-PCM water, in PySCF, 2 runs (15 to 21 atoms): 308 to 318 s each on 8 vCPUs (Intel Xeon).", "vibrations by B3LYP-D4 in C-PCM water, in PySCF, 2 runs (15 to 21 atoms): 172 to 571 s each on 16 vCPUs (AMD EPYC).", "relaxation of the lowest candidates by B3LYP-D4 in C-PCM water, in PySCF, 3 runs (3 to 11 atoms): 17 to 108 s each on 4 vCPUs (AMD EPYC).", "vibrations by B3LYP-D4 in C-PCM water, in PySCF, 3 runs (3 to 11 atoms): 7 to 101 s each on 4 vCPUs (AMD EPYC).", "search by a learned potential (OrbMol-v2) plus a model of solvation, 2 runs (3 to 9 atoms): 10 to 208 s each on 4 vCPUs (AMD EPYC).", "def2-TZVPD single points in PySCF, in four functionals in SMD water, and in ωB97M-V also in C-PCM and a vacuum, 5 runs (32 atoms): 1,159 to 1,445 s each on 8 vCPUs (AMD EPYC, Intel Xeon).", "ωB97M-V/def2-QZVPPD single point in SMD water, in PySCF, 5 runs (32 atoms): 316 to 510 s each on 32 vCPUs (AMD EPYC, Intel Xeon).", "def2-TZVPD single points in PySCF, in four functionals in SMD water, and in ωB97M-V also in C-PCM and a vacuum, 5 runs (3 to 21 atoms): 18 to 960 s each on 4 vCPUs (AMD EPYC, Intel Xeon).", "ωB97M-V/def2-QZVPPD single point in SMD water, in PySCF (21 atoms): 236 s on 16 vCPUs (Intel Xeon).", "ωB97M-V/def2-QZVPPD single point in SMD water, in PySCF (11 atoms): 61 s on 4 vCPUs (AMD EPYC)."]}